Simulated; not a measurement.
{"property": "local vibrational modes of a defect", "host": "bulk hexagonal BN", "formula": "BN", "defect": "O on a site of N paired with Si on a site of B", "symbol": "O_N–Si_B", "charge": "-2", "space_group_of_the_host": "P6_3/mmc", "series": ["Local modes of O on a site of N paired with another defect, in bulk hexagonal BN", "Local modes of O_N–Si_B in bulk hexagonal BN, by charge", "Local modes of O_N–Si_B(-2) across hosts"], "method": "Every value is calculated by DFT, and not measured, in the plane-wave PAW program VASP 6.6.1, and is in the meta-GGA r²SCAN unless it's under another method's name. The cell has 96 sites, on the measured lattice (Wyckoff, Crystal Structures, volume 1, 1963), with one mean-value k-point, a cutoff of 500 eV and the PAW files B_GW, N_GW_new, O_GW_new and Si. Its charge has a uniform background, and its forces no correction for that. Each run began with a rough one in PBEsol, from neutral atoms, whose mismatch in charge can set off a BRMIX warning there. The form and spin that it starts from were the lowest at this charge in HSE06, in a search of many sites, shapes and spins in our DFT code, on an earlier build, in which this charge is stable for some Fermi levels. That leaves out states whose carrier spreads into the host's bands. Such a search misses a lower form in about 4% of cases. r²SCAN relaxed that start, and moved the light atom (O#1) by ±0.02 Å along three axes. The other force constants began as the perfect supercell's in r²SCAN, with guessed springs for new bonds. Those that a local mode needs were then calculated, by further moves along it, until at least 95% of it lay along calculated moves. That analysis is by our own code. To compare methods, the screened hybrid HSE06 and the GGAs PBEsol and RPBE were each set to relax the defect in that cell, and to move one light atom there along its stiffest axis. All keep that one lattice. Each method's own would change its values. There is no dispersion term, spin–orbit coupling, temperature or zero-point expansion of the lattice.", "lab_check": "For modes of heavier atoms, r²SCAN passed a check against 45 measured lines in semiconductors, with none in an oxide. It found no mode for one. Its harmonic values of the rest were 2.0% off on average and 9% at worst, and its changes between defects in one host were 8% off, with the right sign in 269 of the 270 that were over 3%. HSE06 was about 2% off, and PBEsol and RPBE 3 to 4% too low. Over both H and heavier atoms, 45 isotope shifts were 4.6% off. Most of the measured lines were read in abstracts, reviews and tables, and no mode in a gap of the host's bands was among them.", "known_error": "In 95 defects in oxides, nitrides and other crystals with wide gaps, a cell of about twice this size changed local modes by 0.5% on average and 2.6% at most, but for one that relaxed otherwise. A 2×2×2 k-mesh changed those of about 120 defects by 0.2% on average and 3% at most. Harder PAW files at 950 eV changed 115 defects' modes by 0.5% on average and 7% at most. Moving every atom changed three defects' by at most 0.2%. A mode near a band's edge can count as local in one cell and not in another, and one can be missed if it's weakly localised, above all in a gap, or if it lies mostly on a displaced neighbour. Under 1,000 cm⁻¹ HSE06's values, which come from its forces, are now and then rough. ", "definitions": "A local mode here lies outside the perfect crystal's phonon bands (over 1% above their top, or in a gap and 2.5% clear of them), and has at least 30% of its kinetic energy on the light atoms and their neighbours. The defect's other atoms may have modes of their own, which are given apart, and only where they were calculated and lie over 2% above the bands. The point group is that of the atoms within about 3 Å of the defect, to 0.05 Å. Modes that it makes degenerate are given as one, at their mean, since the cell's shape and its k-points can split them, and can lower the point group too. Wavenumbers are harmonic unless they're called anharmonic, and are for each element's commonest isotope. Whether a mode shows in infrared absorption or Raman scattering isn't calculated. A light atom's force constants and own wavenumbers are with every other atom held, along its three principal axes, and aren't lines of a spectrum. Its quartiles are those of the wavenumbers among which its kinetic energy along that axis is shared once all atoms move. Inside the host's bands these are rough, since they rest mostly on the perfect crystal's force constants, and are no sharp lines. A small v is a vacancy.", "structure_in_r²SCAN": {"shape": "One Si lies between the sites, with 2 N at 1.79 to 1.85 Å and 2 B at 2.09 to 2.12 Å. One O lies between the sites, with 2 B at 1.35 to 1.55 Å. A 3-fold site of B is empty, 1.15 Å from the Si and 2.40 Å from the O. A 3-fold site of N is empty, 1.12 Å from the Si and 1.57 Å from the O. The two empty sites are 1.45 Å apart. Those two atoms are 2.63 Å apart.", "point_group": "C1", "atoms_Å": {"O#1": "0.000 0.000 0.000", "B#2": "0.064 -1.102 0.772", "B#3": "-0.215 0.376 -1.488", "Si#4": "-0.710 1.028 2.318"}, "largest_force_left_eV/Å": 0.01}, "electrons_in_r²SCAN": {"net_spin_μB": 0, "least_gap_within_one_spin_at_the_k_point_eV": 2.54, "energies_of_other_net_spins_above_it_unrelaxed_eV": {"2 μB": 2.45}}, "top_of_the_host's_phonon_bands_in_r²SCAN": "1541 cm⁻¹, from the force constants of a perfect cell of 168 sites. Those lack the long-range field of the longest longitudinal optical waves, which may lie higher, or in a gap. Without that field a gap among the optical bands can also close, and a mode in it then isn't listed.", "local_modes": "In r²SCAN none was found about O#1, whose motion is shared among the host's own modes, or only weakly localised.", "light_atoms_in_r²SCAN": [{"atom": "O#1", "neighbours_Å": {"B#2": 1.347, "B#3": 1.55}, "angle_between_them_°": 139, "principal_axes": [{"axis": "-0.05 0.68 -0.73", "force_constant_eV/Å²": 45.4, "own_wavenumber_cm⁻¹": 878, "quartiles_cm⁻¹": [510, 710, 1160]}, {"axis": "-0.11 -0.73 -0.68", "force_constant_eV/Å²": 11.1, "own_wavenumber_cm⁻¹": 434, "quartiles_cm⁻¹": [240, 460, 510]}, {"axis": "0.99 -0.05 -0.11", "force_constant_eV/Å²": 7.0, "own_wavenumber_cm⁻¹": 345, "quartiles_cm⁻¹": [220, 280, 410]}]}], "own_wavenumber_of_O#1_along_its_stiffest_axis": {"by_method_cm⁻¹": {"r²SCAN": 878, "HSE06": 895, "PBEsol": 850, "RPBE": 847}, "methods'_range_as_%_of_their_mean": 5.5}, "bonds_by_method_Å": {"O#1–B#2": {"r²SCAN": 1.347, "HSE06": 1.345, "PBEsol": 1.362, "RPBE": 1.363}}, "host_crystal": {"primitive_cell_Å": ["2.5040 0.0000 0.0000", "-1.2520 2.1685 0.0000", "0.0000 0.0000 6.6610"], "supercell_matrices": {"96 sites": [[3, 0, 1], [-3, 0, 1], [-2, -4, -1]]}}, "run_times": ["r²SCAN relaxation, force constants and local modes, in VASP, in the small cell (96 atoms): 847 s on 16 vCPUs (Intel Xeon).", "HSE06 relaxation and displacements, in VASP, in the small cell (96 atoms): 2,852 s on 16 vCPUs (AMD EPYC).", "PBEsol relaxation and displacements, in VASP, in the small cell (96 atoms): 367 s on 16 vCPUs (AMD EPYC).", "RPBE relaxation and displacements, in VASP, in the small cell (96 atoms): 382 s on 16 vCPUs (Intel Xeon).", "r²SCAN single point at another spin, in VASP, in the small cell (96 atoms): 115 s on 16 vCPUs (Intel Xeon)."]}